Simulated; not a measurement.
{"formula": "CsTa3O6(SeO3)2", "space_group": "P-3m1", "property": "relaxed structure and ground state", "method": {"name": "PBE0", "program": "dft", "in_general": "The crystal is relaxed with density functional theory in a plane-wave PAW code, using PBE0, a hybrid functional with a quarter of exact exchange, with spin. DFT starts from a learned potential's guess (PET-MAD or PET-OMat) where that lies near the starting structure, and from the starting structure too where the guess goes far. A few collinear magnetic orders are tried wherever a moment survives, and the relaxation keeps the starting symmetry unless such an order lowers it. All this is at 0 K, for perfectly ordered crystals, without zero-point energy, spin–orbit coupling, a Hubbard U or long-range dispersion forces. Here r²SCAN relaxes each crystal first and searches its magnetic orders. PBE0 then relaxes it again on a coarser k-mesh, and its energy is corrected to the usual mesh by the change that r²SCAN shows between the two. In HSE06, where we tested it, that leaves an error of about 2 meV per atom in an insulator, and up to 20 in a metal. Where both functionals give a crystal no moments and a gap of over 0.15 eV, and r²SCAN shows that the coarser mesh displaces its structure, that is corrected in the same way."}, "values": {"volume_Å3_per_atom": 16.04, "density_g_per_cm3": 5.9, "formation_energy_eV_per_atom": -2.214, "band_gap_eV": 4.97, "least_direct_gap_eV": 4.97, "magnetic_order": "none"}, "structure": {"cell": {"a": 5.541, "c": 10.862}, "sites": [["Cs", "1a", 0, 0, 0], ["Ta", "1b", 0, 0, 0.5], ["Ta", "2d", "1/3", "2/3", 0.3056], ["Se", "2d", "1/3", "2/3", 0.7458], ["O", "6i", 0.1659, 0.8341, 0.3938], ["O", "6i", 0.492, 0.508, 0.8168]], "relaxed_in": "PBE0", "starting_structure": "a measured one from the Crystallography Open Database", "before_relaxation": {"space_group": "P-3m1", "cell": {"a": 5.515, "c": 10.571}, "sites": [["Cs", "1a", 0, 0, 0], ["Ta", "1b", 0, 0, 0.5], ["Ta", "2d", "1/3", "2/3", 0.3004], ["Se", "2d", "1/3", "2/3", 0.7527], ["O", "6i", 0.166, 0.834, 0.3913], ["O", "6i", 0.4934, 0.5066, 0.8253]]}}, "measured": ["Measured at an unlisted temperature: a = 5.515 Å and c = 10.571 Å (Cao et al., Inorganic Chemistry, 2015; COD 4343180). The relaxed volume is 3.7% larger. In the measured cell, the relaxed fractional coordinates put every atom within 0.10 Å of its measured place."], "notes_on_the_results": {"notes": ["Relaxed CsTa₃O₆(SeO₃)₂: space group P-3m1, 18 atoms in the primitive cell, 16.04 Å³ per atom, 5.90 g/cm³", "Neighbours: Cs has 12 O at 3.41 Å. Ta1 has 6 O at 1.97 Å [TaO₆ octahedron]. Ta2 has 6 O (3 at 1.87 and 3 at 2.14 Å) [TaO₆ octahedron, uneven bonds, angles 85 to 96°]. Se has 3 O at 1.71 Å [SeO₃ trigonal pyramid]. O1 has 2 Ta at 1.87 and 1.97 Å (175° apart). O2 has 1 Se at 1.71 Å, 1 Ta at 2.14 Å (Se–O–Ta 115°) and 2 Cs at 3.41 Å. The shortest Ta–Ta distance is 3.83 Å.", "Formation energy: −2.214 eV per atom, from bcc Cs (space group Im-3m), bcc Ta (space group Im-3m), trigonal Se (space group P3_121) and O₂ molecules.", "Magnetism: no moments.", "r²SCAN had relaxed the crystal to 15.80 Å³ per atom.", "Band gap (PBE0): 4.97 eV, direct, at Γ. On this structure r²SCAN's gap is 3.19 eV, and direct."]}, "run_times": {"this_calculation": ["r²SCAN single point, 4 runs (18 atoms): from 7 s (18 k-points) to 21 s (196 k-points) on 4 vCPUs (Intel Xeon), summing to 60 s.", "r²SCAN relaxation (18 atoms, 48 k-points, 6 steps): 15 s on 4 vCPUs (Intel Xeon).", "PBE0 relaxation (18 atoms, 18 k-points, 8 steps): 50 s on 16 vCPUs (AMD EPYC).", "r²SCAN single point with band energies (18 atoms, 36 k-points, bands at 51 k-points): 13 s on 16 vCPUs (Intel Xeon).", "r²SCAN single point with band energies (18 atoms, 36 k-points, bands at 3 k-points): 8 s on 4 vCPUs (Intel Xeon).", "PBE0 single point with band energies (18 atoms, 36 k-points, bands at 1 k-point): 22 s on 16 vCPUs (AMD EPYC).", "Together these used 28 vCPU-minutes."]}}